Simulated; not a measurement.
{"formula": "CuPuCl6", "space_group": "C2/m", "property": "relaxed structure and formation energy", "method": {"name": "r²SCAN+rVV10", "program": "dft", "known_error": "On compounds of Pa to Cm in our tests, with or without rVV10, it missed over 50 measured formation enthalpies by 0.07 to 0.08 eV per atom and 147 volumes by 2.2% on average."}, "notes": ["A learned potential took the relaxation's first steps, and DFT finished it. No distortion of lower symmetry was looked for, except any that an order of spins or orbitals brings, so the crystal may be unstable against one.", "The values with spin–orbit coupling rest on a further run, with no atom moved and the spins started along c. All the others leave it out. With Pa to Cm we haven't tested the coupling's effect on the formation energy against measurement, and it can differ much between functionals and between programs.", "The hull is built from a list of measured and predicted phases of these elements, in the same method. Most of those were relaxed by a learned potential and then loosely by DFT, which in a few left the potential's cell as it was.", "In our tests the cohesive energies of 22 transition metals missed by 0.4 eV per atom on average, and a compound carries its elements' errors in proportion.", "In our tests the cohesive energies of Th to Cm missed by up to 1 eV per atom.", "The density takes Pu's mass number as 244.", "A label such as Cl1 counts that element's sites, in the structure's order.", "The formation energy is relative to fcc Cu, distorted δ-Pu (not its usual form, antiferromagnetic in r²SCAN+rVV10, unlike the real metal) and Cl₂ molecules.", "Our list of phases has no other structure of this formula, so none was compared.", "r²SCAN binds monovalent Cu in halides too weakly against divalent Cu and the metal, by 0.3 to 0.5 eV for each Cu atom in our tests against measurement. So it makes the real CuCl, CuBr and CuI unstable, and halides with less Cu too stable.", "A partly filled 5f shell has several states in r²SCAN, and a calculation can end in one that is up to 0.1 eV per atom above the lowest, with another gap and another ranking of the magnetic orders.", "The moments on plutonium are the spins alone, without the orbital moment, which opposes the spin and is usually as large or larger. The real moments on plutonium, and their order, may be quite different, or they may vanish.", "Plutonium has no stable isotope, so this crystal is radioactive.", "With spin–orbit coupling a gap in r²SCAN+rVV10 is usually too narrow, so it needn't be nearer the real one than the gap without.", "r²SCAN+rVV10 can choose the wrong magnetic order, or give one to a crystal that really has none."], "values": {"formation_energy_eV_per_atom": -1.597, "energy_above_hull_meV_per_atom": 49, "cohesive_energy_eV_per_atom": 3.56, "band_gap_eV": 0.79, "gap_is_direct": true, "least_direct_gap_eV": 0.79, "density_g_per_cm3": 4.22, "volume_Å3_per_atom": 25.57, "magnetic_order": "ferrimagnetic", "kind_of_order_is_decided_in_this_method": true, "net_moment_μB_per_formula_unit": 3.0, "formation_energy_with_spin_orbit_eV_per_atom": -1.608, "band_gap_with_spin_orbit_eV": 0.66, "dimensions_of_bonding": 2, "is_polar": false, "nearest_neighbours_Å": {"Cu–Cl": 2.31, "Pu–Cl": 2.53}, "neighbours": {"Cu": "6 Cl (4 at 2.31 and 2 at 2.76 Å) [CuCl₆ octahedron, uneven bonds]", "Pu": "6 Cl (2 at 2.53 and 4 at 2.65 Å) [PuCl₆ octahedron, angles 77 to 103°]", "Cl1": "1 Pu at 2.53 Å and 1 Cu at 2.76 Å", "Cl2": "1 Cu at 2.31 Å and 1 Pu at 2.65 Å"}, "shortest_distances_of_other_pairs_Å": {"Cu–Pu": 3.67}, "lowest_mixture_of_other_formulas": [{"formula": "PuCl4", "space_group": "C2/c", "share_of_atoms": 0.625, "formation_energy_eV_per_atom": -2.151, "structure_is_by_analogy": true}, {"formula": "CuCl2", "space_group": "C2/m", "share_of_atoms": 0.375, "formation_energy_eV_per_atom": -0.804, "structure_is_from": "the Materials Project"}], "energy_above_that_mixture_meV_per_atom": 49}, "structure": {"cell": {"a": 6.458, "b": 10.533, "c": 6.417, "beta": 110.4}, "sites": [["Cu", "2a", 0, 0, 0], ["Pu", "2d", 0, 0.5, 0.5], ["Cl", "4i", 0.2655, 0, 0.7441], ["Cl", "8j", 0.2133, 0.1572, 0.2243]], "relaxed_in": "r²SCAN+rVV10", "before_relaxation": {"source": "a calculated one from the Alexandria database", "space_group": "C2/m", "cell": {"a": 6.649, "b": 12.008, "c": 6.656, "beta": 114.07}, "sites": [["Cu", "2a", 0, 0, 0], ["Pu", "2d", 0, 0.5, 0.5], ["Cl", "4i", 0.2766, 0, 0.7251], ["Cl", "8j", 0.2223, 0.1415, 0.2238]]}}, "notes_on_the_results": {"notes": ["Through its 6 Cl, Cu shares edges with 2 Pu, and corners with 2 Pu. Through its 6 Cl, Pu shares edges with 2 Cu, and corners with 2 Cu.", "The strongest bonds, judged by their lengths, form layers, and the shortest contact between those is Cl–Cl at 3.62 Å.", "The band gap is direct, at a point near k = (0, 0.65, 0.5). Both edges of the gap belong to the majority spin. The valence bands are as high at the zone-boundary point k = (0, 0, 0.5), to within 0.01 eV. r²SCAN puts the filled 5f levels of plutonium too high and the empty ones too low, so the real gap may be much wider than r²SCAN's, as it was by 1.5 to 2 eV in our tests of three dioxides. Here k is in the reciprocal axes of the conventional cell."]}, "run_times": {"relaxation_and_ground_state": ["The learned potential PET-OMat, first guess at the structure, which DFT may not use (8 atoms): 9 s on 4 vCPUs (AMD EPYC).", "r²SCAN+rVV10 single point, 6 runs (8 atoms, spin-polarised): from 40 s (40 k-points) to 64 s (100 k-points, light settings) on 4 vCPUs, summing to 5.3 min.", "r²SCAN+rVV10 single point, 16 runs (spin-polarised): from 15 s (8 atoms, 150 k-points, light settings) to 75 s (16 atoms, 48 k-points, light settings) on 16 vCPUs, summing to 10 min.", "r²SCAN+rVV10 relaxation, 4 runs (spin-polarised): from 62 s (8 atoms, 192 k-points, 2 steps) to 4.1 min (8 atoms, 100 k-points, 14 steps) on 16 vCPUs (Intel Xeon), summing to 8.5 min.", "r²SCAN+rVV10 single point with band energies, 3 runs (8 atoms, 192 k-points, spin-polarised): from 29 s (bands at 15 k-points) to 79 s (bands at 80 k-points) on 16 vCPUs (Intel Xeon), summing to 2.7 min.", "r²SCAN+rVV10 single point with band energies (8 atoms, 63 k-points, bands at 19 k-points, spin-polarised): 1.9 min on 4 vCPUs (Intel Xeon).", "r²SCAN+rVV10+SOC single point with band energies, 2 runs (8 atoms, 63 k-points): 78 s (bands at 19 k-points) and 4.3 min (with a search for the band edges over many further k-points) on 16 vCPUs (Intel Xeon).", "Together these used 7.6 vCPU-hours."]}}